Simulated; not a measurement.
{"formula": "FrTiTe2", "space_group": "C2/c", "property": "electric field gradients and quadrupole couplings", "method": {"name": "r²SCAN+rVV10", "program": "dft", "known_error": "In our tests on 74 crystals, none a known magnet or with a U, 83 quadrupole couplings lay typically 10% from the measured ones, but small ones can be far off, and in four salts with nearly degenerate d orbitals Fe's Mössbauer splittings were mostly 1.6 to 3 times too large."}, "notes": ["The gradients are for atoms at rest. Vzz is the tensor's principal value of largest size. A coupling is the size of eQVzz/h, for the isotope's tabulated quadrupole moment Q (Stone, IAEA, INDC(NDS)-0833, 2021).", "Spin–orbit coupling is left out, which can move the gradients at and beside Te. In our tests it moved some heavy elements' by next to nothing, and Bi's in Bi₂Se₃ by over half.", "We haven't compared a gradient at Fr with measurement, so the known error doesn't cover it.", "The gradients are those of the magnetic state, whose order, uneven filling of the orbitals or slight distortion can give a site a gradient or an asymmetry that the structure's symmetry forbids. Where it makes a site's atoms differ, the largest is given. An NQR line leaves out the hyperfine field of that order, which would split it.", "The remaining notes are on the crystal's structure and ground state.", "Nearly all the compounds of Fr from which the hull is built are copies of like elements' compounds, so a missing competing phase is likelier than usual.", "Without a U, the gap in r²SCAN+rVV10 of a compound with moments on an open d shell can be several times too narrow.", "r²SCAN+rVV10 can choose the wrong magnetic order, or give one to a crystal that really has none."], "caution": "The crystal's structure or ground state is in some doubt; see the notes after the results.", "values": {"sites": {"Fr": {"Vzz_1e21_V_per_m2": 5.62, "asymmetry": 0.79}, "Ti": {"Vzz_1e21_V_per_m2": -3.38, "asymmetry": 0.14, "Vzz_axis": "along c", "isotope": "49Ti", "quadrupole_coupling_size_MHz": 20.2, "highest_NQR_line_MHz": 4.31}, "Te": {"Vzz_1e21_V_per_m2": 5.0, "asymmetry": 0.71}}}, "structure": {"cell": {"a": 8.22, "b": 13.695, "c": 6.486, "beta": 113.11}, "sites": [["Fr", "4e", 0, 0.145, 0.25], ["Ti", "4e", 0, 0.5018, 0.25], ["Te", "8f", 0.199, 0.3908, 0.1023]], "relaxed_in": "r²SCAN+rVV10", "starting_structure": "a guess, made by putting other elements into another crystal's structure, with its cell estimated from like compounds, by learned potentials and a fit to DFT's volumes"}, "ground_state": {"method": "r²SCAN+rVV10", "program": "dft", "energy_above_hull_meV_per_atom": 0, "magnetic_order": "ferromagnetic", "kind_of_order_is_decided_in_this_method": false}, "notes_on_the_results": {"notes": ["The remaining notes are on the crystal's structure and ground state.", "The magnetic order is undecided, since the lowest states are too close to rank with confidence."]}, "run_times": {"this_property": ["r²SCAN+rVV10 single point with electric field gradients (8 atoms, 160 k-points, spin-polarised): 20 s on 16 vCPUs (AMD EPYC)."]}}